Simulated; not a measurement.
{"formula": "Na2CdGe2Se6", "space_group": "Cc", "property": "an insulator's optical gap, which is its quasiparticle gap less the exciton's binding", "method": {"name": "G₀W₀ with the Bethe–Salpeter equation, starting from the crystal as relaxed in r²SCAN+rVV10", "program": "dft", "as_run": ["Optical gap by G₀W₀ and the Bethe–Salpeter equation, in the DFT code, from r²SCAN's states on its structure from r²SCAN+rVV10. Spin–orbit coupling, phonons and the ions' screening are left out."], "by_quantity": ["optical gap: G₀W₀ and the Bethe–Salpeter equation, for the lowest exciton, which may be dark or indirect"], "in_general": "The lowest singlet exciton's binding energy is taken off G₀W₀'s gap from r²SCAN, which copper can make 1 eV too low. Spin–orbit coupling, phonons and the ions' screening are left out. The result missed 45 measured optical gaps above 3 eV by 0.4 eV on average, against HSE06's 0.8. It was 0.3 eV too high in d⁰ and f⁰ oxides under 5 eV, probably partly because our basis is incomplete, and averaged 0.3 too low above 5 eV. The DFT code calculates the quasiparticle levels and solves the equation. Our own scripts extrapolate both in k-points and basis, subtract the binding from the gap, and use the Wannier–Mott formula for an exciton that is too wide.", "caveats": ["No parameter was fitted to measurement, but r²SCAN is G₀W₀'s usual start here because it came nearest to measured gaps in tests, which may have included this crystal."]}, "notes": ["Optical gap by G₀W₀ and the Bethe–Salpeter equation, in the DFT code, from r²SCAN's states on its structure from r²SCAN+rVV10. Spin–orbit coupling, phonons and the ions' screening are left out."], "values": {"optical_gap_by_G₀W₀_and_the_Bethe–Salpeter_equation_in_eV": 2.78, "energy_of_the_lowest_direct_exciton_by_G₀W₀_and_the_Bethe–Salpeter_equation_in_eV": 2.78, "excess_of_the_least_direct_gap_over_the_band_gap_by_G₀W₀_before_the_exciton_in_eV": 0, "binding_energy_of_the_exciton_that_the_optical_gap_counts_in_eV": 0.22, "band_gap_by_G₀W₀_before_the_exciton_in_eV": 3.0, "is_found_to_have_a_dark_or_weak_lowest_exciton_with_no_bright_line_within_0.4_eV_(counted_as_no_if_its_brightness_isn't_calculated)": false}, "structure": {"cell": {"a": 7.542, "b": 13.22, "c": 12.11, "beta": 98.49}, "sites": [["Na", "4a", 0, 0.0042, 0], ["Na", "4a", 0.1095, 0.3009, 0.633], ["Cd", "4a", 0.1692, 0.2515, 0.2906], ["Ge", "4a", 0.0483, 0.3599, 0.0106], ["Ge", "4a", 0.3589, 0.0228, 0.7623], ["Se", "4a", 0.0892, 0.0581, 0.2732], ["Se", "4a", 0.1279, 0.4333, 0.8438], ["Se", "4a", 0.3158, 0.3449, 0.1322], ["Se", "4a", 0.3433, 0.1884, 0.8182], ["Se", "4a", 0.3755, 0.2865, 0.4835], ["Se", "4a", 0.3898, 0.0034, 0.0697]], "relaxed_in": "r²SCAN+rVV10", "starting_structure": "a measured one from the Crystallography Open Database"}, "notes_on_the_results": {"notes": ["Band gap by G₀W₀: 3.00 eV, direct, at Γ.", "On r²SCAN's bands, all moved by one shift, the equation binds the lowest singlet exciton by 0.23 eV below the least direct gap, with an electronic permittivity of 4.88 in the random-phase approximation, after numerical corrections to the 0.23 and 0.22 eV that meshes of 108 and 196 k-points give. On G₀W₀'s own levels, by a run on a coarse mesh, that becomes 0.22 eV.", "The lowest singlet is weak, with an oscillator strength of about 0.02 per nm³, under the 0.1 that counts as bright. It sets the optical gap all the same, since it can still absorb a little, by itself or with a phonon. Where the first bright line lies isn't settled.", "Optical gap: 2.78 eV, with a numerical error of about 0.06 eV."], "on_the_method": {"uncertainty_of_the_calculation": {"optical gap": "0.06 eV"}}}, "run_times": {"this_calculation": ["G₀W₀@r²SCAN quasiparticle energies with their ground state, 3 runs (22 atoms): from 23 s (1 k-point, 1,518 bands, 100 eV screening cutoff) to 88 s (3 k-points, 1,518 bands, 100 eV screening cutoff) on 4 vCPUs (AMD EPYC), summing to 2.9 min.", "G₀W₀@r²SCAN quasiparticle energies with their ground state, 2 runs (22 atoms): 50 s (12 k-points, 1,518 bands, 100 eV screening cutoff) and 77 s (1 k-point, 5,846 bands, 260 eV screening cutoff) on 60 vCPUs (AMD EPYC).", "G₀W₀@r²SCAN quasiparticle energies with their ground state (22 atoms, 1 k-point, 3,036 bands, 165 eV screening cutoff): 49 s on 16 vCPUs (Intel Xeon).", "r²SCAN+rVV10 single point with band energies (22 atoms, 18 k-points, bands at 4 k-points): 11 s on 16 vCPUs (AMD EPYC).", "r²SCAN single point (22 atoms, 18 k-points): 24 s on 4 vCPUs (AMD EPYC).", "r²SCAN single point (22 atoms, 75 k-points): 55 s on 16 vCPUs (Intel Xeon).", "r²SCAN single point with band energies, 3 runs (22 atoms): from 25 s (18 k-points, bands at 45 k-points) to 57 s (75 k-points, bands at 53 k-points) on 16 vCPUs (Intel Xeon), summing to 2.1 min.", "r²SCAN single point with band energies (22 atoms, 18 k-points, bands at 5 k-points): 29 s on 4 vCPUs (AMD EPYC).", "r²SCAN DFPT permittivity and Born charges with their ground state (22 atoms, 40 k-points, 160-point k-mesh for the field's response in a reduced basis): 12 min on 16 vCPUs (AMD EPYC).", "BSE@r²SCAN singlet and triplet excitons with their ground state and RPA screening, 5 runs (22 atoms, 14 valence and 4 conduction bands, 480 empty bands in the screening, 50 eV screening cutoff): from 80 s (2×2×2 k-mesh) to 6.8 min (24 k-points) on 16 vCPUs, summing to 19 min.", "BSE@r²SCAN singlet and triplet excitons with their ground state and RPA screening, 3 runs (22 atoms): from 18 min (18 k-points, 41 valence and 32 conduction bands, 1,565 empty bands in the screening, 110 eV screening cutoff) to 3.4 h (196 k-points, 14 valence and 4 conduction bands, 480 empty bands in the screening, 50 eV screening cutoff) on 60 vCPUs (AMD EPYC), summing to 5.4 h.", "BSE@G₀W₀@r²SCAN singlet exciton with its quasiparticle energies and ground state (22 atoms, 18 k-points, 14 valence and 4 conduction bands, 1,356 empty bands in the screening, 100 eV screening cutoff): 73 min on 16 vCPUs (AMD EPYC).", "Together these used 355 vCPU-hours."]}}